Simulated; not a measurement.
{"formula": "CaNiGe2Si", "space_group": "I4mm", "property": "Bader charges", "method": {"name": "r²SCAN, with Bader's analysis of the density", "program": "our DFT code", "known_error": "In our tests on over 100 crystals, our DFT code's and VASP's mean charges of an element differed by 0.01 e in the median, and by about 0.3 e at most, in perchlorates, where our DFT code's match a calculation with all the electrons."}, "notes": ["A Bader charge is not an oxidation state: in a salt it's usually smaller, and in an alloy it also counts how the atoms share the space.", "Our own script averages the atoms' charges, and gives any maximum of the density on a bond between two like atoms of a non-metal or metalloid to those atoms.", "Electrons between the atoms, as in an electride, count as an atom's unless the density has a maximum there."], "values": {"mean_charges_e": {"Ca": 1.4, "Ni": -0.57, "Ge": -0.27, "Si": -0.3}, "mean_basin_volumes_Å3": {"Ca": 13.3, "Ni": 15.6, "Ge": 19.2, "Si": 19.4}}, "structure": {"cell": {"a": 4.24, "c": 9.662}, "sites": [["Ca", "2a", 0, 0, 0], ["Ni", "2a", 0, 0, 0.358], ["Ge", "4b", 0, 0.5, 0.247], ["Si", "2a", 0, 0, 0.5875]], "relaxed_in": "r²SCAN", "starting_structure": "a calculated one from the Open Quantum Materials Database"}, "ground_state": {"method": "r²SCAN", "program": "our DFT code", "energy_above_hull_meV_per_atom": 88, "magnetic_order": "none"}, "run_times": {"this_property": ["Our DFT code, r²SCAN single point with Bader charges (5 atoms, 1,125 k-points): 18 s on 4 vCPUs (AMD EPYC)."]}}